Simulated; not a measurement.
{"formula": "Cu2In2SeS3", "space_group": "C2", "property": "point defect", "of": {"defect": "Gd on In's site"}, "method": {"name": "r²SCAN supercell at one k-point, searched from several starting structures in PBEsol, corrected for its size, and set against HSE06's band edges, with the 4f electrons of Gd held in the core, as many as Gd³⁺ has, but put in the valence for a final correction to the energy", "program": "VASP 6.6.1, with our DFT code for the band edges and the permittivity, and pydefect 0.10.1 for the correction", "known_error": "This sort of defect wasn't checked systematically, but donors' levels deeper than 0.1 eV were 0.4 eV from measured ones on average, and anion vacancies' 0.6 eV; any level at which the 4f shell of Gd gains or loses an electron is missing, and so is any charge that needs one; formation energies were 0.5 eV off for Schottky and Frenkel pairs, nearly all in halides, and a like calculation of neutral oxygen vacancies was 0.8 eV off. The correction for Gd's 4f electrons hasn't been checked against measurement."}, "notes": ["Charges from +2 to −2 were calculated, in a supercell of 48 atoms whose images lie 10.5 Å apart. There, at one mean-value k-point, away from Γ, VASP relaxed 13 defect structures with PBEsol, and then, with r²SCAN, the best at each charge that the defect held. A relaxation stops, often at its first step in the second functional, once it is predicted to gain under 4 meV more in the first or 8 meV in the second, and that gain is counted. One that runs out of steps may have up to 50 meV left. The size correction (after Kumagai and Oba) uses a static permittivity of 11.1 to 11.9 by axis, from our DFT code's perturbation theory with r²SCAN. That functional gives this crystal a direct gap of only 0.29 eV, so the permittivity is a rough one, from a coarse k-mesh that avoids the points of high symmetry.", "An electron that might trap itself beside it wasn't sought. Only the nearest neighbours are listed, so longer bonds may be left out.", "The remaining notes are on the crystal's structure and ground state.", "r²SCAN puts Cu's and Ag's filled d levels too high, so such a compound's gap is typically 0.6 to 1.1 eV too narrow, and can close."], "structure": {"cell": {"a": 12.565, "b": 5.593, "c": 5.586, "beta": 116.28}, "sites": [["Cu", "4c", 0.1324, 0, 0.3984], ["In", "4c", 0.1263, 0.4805, 0.8717], ["Se", "2a", 0, 0.7727, 0], ["S", "2b", 0, 0.2086, 0.5], ["S", "4c", 0.25, 0.7368, 0.7243]], "relaxed_in": "r²SCAN", "starting_structure": "a calculated one from the Open Quantum Materials Database"}, "values": {"host_band_gap_eV": 1.09, "stable_charges": [0], "transition_levels": [], "formation_energy_with_fermi_level_at_valence_band_top_eV": {"0": 1.14}, "formation_energy_with_fermi_level_in_mid_gap_eV": 1.14, "growth_for_these_energies": {"favours_the_defect": "most", "chemical_potentials_from_elements_at_0_K_eV": {"Gd": -4.49, "In": -0.69}, "in_equilibrium_with": ["solid CuInSe₂ from the Materials Project", "solid GdCuS₂ from the Materials Project"]}}, "ground_state": {"method": "r²SCAN", "program": "our DFT code", "energy_above_hull_meV_per_atom": 3, "magnetic_order": "none"}, "notes_on_the_results": {"notes": ["Aligned by the mean electrostatic potential, HSE06's valence-band top lies 0.66 eV below r²SCAN's, and its conduction-band bottom 0.12 eV above r²SCAN's, whose gap is 0.30 eV with the supercell's settings. Unless it is said below, a deep level stays put while those edges move, so its depth changes by that edge's shift.", "The defect is neutral at every Fermi level, with no level in the gap.", "At a charge of 0, it has 3 S at 2.62 Å and 1 Se at 2.73 Å, where In had 3 S at 2.50 Å and 1 Se at 2.59 Å.", "These energies put the crystal 3 meV per atom above its competing phases of other formulas, which is within the functional's error, so it is taken as level with them, which narrows the chemical potentials' range or fixes them.", "The 4f electrons of Gd are held in the core, so any band edge, level or trapping that they would bring is left out. But the competing phases have those electrons in the valence. So VASP repeated the finished supercell that way at a charge of 0, with the atoms held and seven more unpaired electrons, and likewise the ferromagnetic metal. That moved the formation energy by +0.19 eV at 0, which the energies here include."]}, "run_times": {"this_property": ["Our DFT code, r²SCAN single point (8 atoms, 48 k-points): 8 s on 4 vCPUs (AMD EPYC).", "Our DFT code, HSE06 single point (8 atoms, 100 k-points): 77 s on 16 vCPUs (AMD EPYC).", "Our DFT code, r²SCAN single point with band energies (8 atoms, 135 k-points, bands at 4 k-points): 17 s on 4 vCPUs (AMD EPYC).", "Our DFT code, r²SCAN DFPT permittivity and Born charges with their ground state (8 atoms, 48 k-points): 1.9 min on 16 vCPUs (AMD EPYC).", "Our DFT code, r²SCAN DFPT Γ-point phonons with their ground state (8 atoms, 48 k-points): 12 min on 16 vCPUs (AMD EPYC).", "pydefect, finite-size charge corrections, 12 runs: 1 to 2 s each on 4 vCPUs (AMD EPYC), summing to 21 s.", "Its runs, timed or not, include those on the perfect crystal, and any on an element, but not those behind its hull of competing phases."]}}